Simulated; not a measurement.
{"film": "amorphous InGaZnO₄ of low density (5.53 g/cm³)", "defect": "one added F", "series": "Added F atoms in amorphous InGaZnO₄ of low density (5.53 g/cm³), from site to site", "method": "Plane-wave PAW DFT in our DFT code, at the one k-point (¼, ¼, ¼) and at the film's own fixed lattice. r²SCAN found the structures, with the middle of a smooth cutoff at 330 eV in the searches and then at 540 eV. HSE06, DD-PBE0 and HISS are single points at those structures, at 510 eV. DD-PBE0 has 1/ε∞ = 0.292 of exact exchange, by the film's calculated ε∞, and HISS is a double range-separated hybrid. An even number of electrons was relaxed without spin, and then tested for a lower magnetic state in r²SCAN, but not in the hybrids. \"HSE06, relaxed\" is no single point, but has each structure converged again in HSE06. At each charge DFT relaxed starting structures about the site. Where a first round of those gave a form of the wanted sort, with an even number of electrons, a learned potential proposed more. The lowest form of that sort was taken, which needn't be the lowest in the cell. Where hops were searched, it then settled, step by step, into any lower minimum that it reaches with its charge kept, either over less than 0.2 eV or, if that minimum is no hop away, by a way no higher than its lowest hop. The film wasn't annealed about it. Only the ion F⁻ was searched, between the film's atoms or in the place of an O that it pushes out. The first starts lay within about 3.5 Å of the chosen O, and were followed wherever they relaxed to. A formation energy has the Fermi level at the same method's conduction edge, counts F from ½F₂ at rest, and has Kumagai and Oba's correction for a charge's images. The edges are from a 2×2×2 mesh through Γ. Electrons that spread over more than a quarter of the atoms are the band's, and give no value. Atoms' charges and spins, lengths and harmonic wavenumbers are r²SCAN's, the last with all but the defect's own atoms held. A free energy adds the ideal gases, those atoms' modes and an O₂'s spin states, less the chosen O's three modes for each O of the film that those atoms include or replace, and no other change in the film's vibrations or edges. To see whether the glass itself had relaxed, each of r²SCAN's forms was undone and relaxed, which can miss a gain. A form one hop away wasn't, and may include one. It's the end of a hop that was recorded, and others may end lower. In, Ga and Zn count as bonded to O, F or N within 2.65, 2.35 and 2.5 Å, and to Cl within 0.35 more. Two anions are bonded within 2.1 Å, or 2.3 with Cl. A metal's count of O leaves out an added O₂. Its bond to O is broken or made if it passes that length by 0.15 Å on both sides. Coordinates are in Å from the middle of the defect's anions, or from the O that has most of a lone hole, as are a form's distances to the chosen site and to other forms. The film's change leaves out any atom that is added or taken out, with its bonds.", "film's_making": "The film is modelled by 8 cubic, periodic and stoichiometric cells of 168 atoms, with no surface and no hydrogen of their own. A learned potential cooled each from a melt, at 10 K/ps from 1,900 to 700 K, in a swollen box that it then released, which left it less dense, with wider voids. r²SCAN relaxed the cells to zero pressure, though a cube keeps a shear stress of about 1 GPa, and aged them: it put a vacancy (neutral, and +2) or a proton at each O, or a hydride beside each metal atom, relaxed, undid that and relaxed again, and kept any form that was over 0.04 eV lower with no O–O or metal–metal bond. A wider search can still find lower ones. A sputtered or ALD film isn't made so, and its structure may differ.", "known_errors": "At 30 sites of ten such defects in three compositions, r²SCAN's search was repeated with up to twice the starts and other random shakes. Of their 55 forms, 51 kept their energy within 0.05 eV. The other four differed by 0.3 to 0.5 eV (20 to 35% of r²SCAN's mean gap), two each way, so a search can miss a lower form. In cells four times as large, relaxed again in r²SCAN at the lower cutoff and with no new search, 55 formation energies moved by 0.13 eV, and 39 levels by 0.12 (root mean squares; both about 9% of that gap). Those of charged added O, of two holes and of two trapped electrons moved by up to 0.5. At the same structures, 16 r²SCAN levels differed in VASP by 0.04 eV, and 47 formation energies by 0.08 (root mean squares; 3 and 6% of that gap).", "lab_check": "No energy or level of this defect in an amorphous film was compared with a measurement, so those and their trends with composition are unchecked. In crystals, the enthalpies of making ZnF₂ and GaF₃ from their metals' oxides and F₂, with O₂ given off, were compared with measured ones, at 298 K and with r²SCAN's harmonic modes. HSE06's were 2.5% off (0.05 eV for each F; a root mean square), within our bar of 0.2 eV, r²SCAN's and DD-PBE0's 3%, and HISS's 6%. HSE06's gap of amorphous InGaZnO₄ is 21% under measured ones, and DD-PBE0's and HISS's are 8 to 9% over.", "cell": {"atoms": "In24 Ga24 Zn24 O96", "side_Å": 13.13, "film's_density_g/cm³": 5.53}, "site": "cell 3, site 93, an O that was chosen at random, apart from its cell's others", "cell's_gap_eV": {"r²SCAN": 1.5, "HSE06": 2.61, "DD-PBE0": 3.72, "HISS": 3.56, "HSE06, relaxed": 2.78}, "calculated_static_permittivity_in_the_correction": 11.0, "charges": [{"charge": "−1", "starting_structures": "45", "it_is": "a fluoride ion", "its_anions": [{"atom": "F", "its_metals_(and_how_many_O_each_has)": "Zn at 1.97 Å (4 O), In at 2.29 Å (4 O), Zn at 2.38 Å (4 O)", "Bader_charge_e": -0.79}], "from_the_chosen_site_Å": 2.35, "film's_change": {"furthest_move": "O by 1.05 Å", "move_over_0.5_Å": "3 O and 1 Zn", "bonds_broken": "1 In–O and 1 Zn–O", "bonds_made": "1 Ga–O and 1 Zn–O"}, "atoms_within_3.5_Å_xyz": "F 0.00 0.00 0.00; Zn -0.68 -0.97 -1.57; In -2.09 0.54 0.75; Zn 1.89 -1.43 -0.20; O -2.35 0.24 -1.30; O -0.95 0.74 2.43; O 1.11 -1.87 1.70; O 1.12 -1.80 -1.95; O 1.37 1.62 -2.08; Zn 0.28 -0.61 2.91; O -1.07 -2.78 -0.45; O -2.84 -1.39 1.11", "its_own_atoms'_wavenumbers_cm⁻¹": [376, 236, 185], "formation_energy_eV": {"r²SCAN": -3.15, "HSE06": -3.01, "DD-PBE0": -3.5, "HISS": -3.47, "HSE06, relaxed": -3.02}, "of_which_the_images'_correction_in_r²SCAN_eV": 0.11, "to_add_for_a_free_energy_eV": {"against": "1 bar of F₂", "100 °C": 0.32}}], "notes": ["HSE06's relaxation of the perfect film moved an atom by 0.6 Å, so its formation energies may include a change of the film's own."], "note_on_the_runs": "A run of rough relaxations has up to four, with the time of all and the steps of the longest.", "run_times": ["rough r²SCAN relaxations of a search, in our DFT code, 13 runs (168 to 169 atoms): 158 to 2,254 s each on 4 vCPUs (AMD EPYC, Intel Xeon).", "relaxations with a learned potential, and not DFT (169 atoms): 9 s on one shared H100.", "r²SCAN relaxation and single point, in our DFT code, 3 runs (168 to 169 atoms): 216 to 428 s each on 8 vCPUs (AMD EPYC, Intel Xeon).", "single points in HSE06, DD-PBE0, HISS, with the search for lower states, in our DFT code (169 atoms): 44 s on one H100.", "HSE06 relaxation and single point, in our DFT code (169 atoms): 29 s on one H100.", "r²SCAN force constants by finite differences, in our DFT code, 2 runs (168 to 169 atoms): 300 to 424 s each on 8 vCPUs (AMD EPYC, Intel Xeon).", "the molecule F₂ in each method, with its modes, in our DFT code (2 atoms): 455 s on 8 vCPUs (Intel Xeon).", "rough r²SCAN relaxations of a search, in our DFT code (168 atoms): 63 s on 8 vCPUs (AMD EPYC).", "single points in HSE06, DD-PBE0, HISS, with the search for lower states, in our DFT code (168 atoms): 55 s on one H200.", "HSE06 relaxation and single point, in our DFT code (168 atoms): 26 s on one H200.", "single points in r²SCAN, HSE06, DD-PBE0, HISS, with the search for lower states, in our DFT code (168 atoms): 135 s on one H200.", "single points in HSE06, with the search for lower states, in our DFT code (168 atoms): 38 s on one H200."]}